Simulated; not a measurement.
{"formula": "SrSnV2O8", "space_group": "P-3m1", "property": "effective masses", "method": {"name": "r²SCAN without spin–orbit coupling or phonons, as the bare bands' conductivity masses, averaged over each edge's carriers at 300 K", "program": "The DFT code and BoltzTraP2 26.3.1"}, "notes": ["A carrier's mass is the harmonic mean over directions.", "The distance to the next band is the least at one k-point, among the states within 0.1 eV of the edge.", "Values are capped at 50 mₑ. A heavier mass is only rough, and the interpolation's noise can make it far too light.", "Coordinates of k are in the reciprocal axes of the conventional cell.", "The remaining notes are on the crystal's structure and ground state.", "In our tests on thirteen oxides of pentavalent V, the gap in r²SCAN was from 13% narrower than the measured one to 30% wider, and more often wider."], "caution": "Some of these results are doubtful; see the notes after them.", "values": {"electron_mass_mₑ": 3.2, "electron_masses_by_direction_mₑ": {"in the ab plane": 2.2, "along c": 36}, "electron_density_of_states_mass_mₑ": 10, "effective_density_of_conduction_states_at_300_K_per_cm3": 8.1e+20, "conduction_bottom_at": "near k = (0.47, 0, 0.29)", "distance_to_the_next_conduction_band_eV": 0.2, "hole_mass_mₑ": 2.3, "hole_masses_by_direction_mₑ": {"in the ab plane": 1.5, "along c": "over 50"}, "hole_density_of_states_mass_mₑ": 4.0, "effective_density_of_valence_states_at_300_K_per_cm3": 2e+20, "valence_top_at": "Γ", "distance_to_the_next_valence_band_eV": 0.1}, "structure": {"cell": {"a": 5.564, "c": 6.874}, "sites": [["Sr", "1a", 0, 0, 0], ["Sn", "1b", 0, 0, 0.5], ["V", "2d", "1/3", "2/3", 0.2363], ["O", "2d", "1/3", "2/3", 0.999], ["O", "6i", 0.1617, 0.8383, 0.3102]], "relaxed_in": "r²SCAN", "starting_structure": "a calculated one from the Alexandria database"}, "ground_state": {"method": "r²SCAN", "program": "dft", "energy_above_hull_meV_per_atom": 33, "magnetic_order": "none"}, "notes_on_the_results": {"notes": ["Holes, whose edge lies at Γ: 1.51 mₑ in the ab plane and 97 along c, with a harmonic mean of 2.25. Their density-of-states mass, with all bands and valleys, is 3.96 mₑ. At the edge's own wavevector, the next band lies 0.28 eV lower. Among the states within 0.1 eV of the edge, that vertical distance falls to about 0.10 eV.", "The remaining notes are on the crystal's structure and ground state.", "The crystal lies 33 meV per atom above another structure of this formula, one built by analogy with a form of SrSnP₂O₈, in space group C2/c."], "on_the_method": {"known_error": "We have no test on bands as narrow as its electrons', whose masses depend strongly on the functional, and whose real carriers often hop as small polarons, while in our tests the holes' masses of nine semiconductors were 13% off HSE06's."}}, "run_times": {"this_property": ["r²SCAN single point with band energies, 2 runs (12 atoms, 4×4×4 k-mesh): 6 s (bands at 1 k-point) and 7 s (bands at 38 k-points) on 4 vCPUs (AMD EPYC).", "r²SCAN single point with band energies, 4 runs (12 atoms, 4×4×4 k-mesh): from 5 s (bands at 256 k-points) to 10 s (bands at 320 k-points) on 16 vCPUs (AMD EPYC), summing to 31 s.", "BoltzTraP2, band interpolation and Boltzmann transport (12 atoms, 9 bands, 487 irreducible k-points): 9 s on 4 vCPUs (AMD EPYC).", "Together these used 9.7 vCPU-minutes."]}}